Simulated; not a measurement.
{"formula": "Nb2V4Au3C3", "space_group": "C2/c", "property": "Mössbauer parameters", "of": {"nucleus": "197Au"}, "method": {"name": "r²SCAN", "program": "dft", "known_error": "Those of linear gold(I) were 11 to 38% too small, and those of square-planar gold(III) up to 1.9 mm/s off, most of all where the measured one is near zero."}, "notes": ["Spin–orbit coupling is left out, which can move the gradients at and beside Au. In our tests it moved some heavy elements' by next to nothing, and Bi's in Bi₂Se₃ by over half.", "The line was fitted to shifts from −1.47 to +2.45 mm/s, so one outside that range may be further off."], "structure": {"cell": {"a": 9.132, "b": 5.274, "c": 13.535, "beta": 103.01}, "sites": [["Nb", "8f", 0.0503, 0.0819, 0.9052], ["V", "8f", 0.1088, 0.4136, 0.0765], ["V", "8f", 0.226, 0.4182, 0.4234], ["Au", "4e", 0, 0.5337, 0.25], ["Au", "8f", 0.1921, 0.1087, 0.2504], ["C", "4c", 0.25, 0.25, 0], ["C", "8f", 0.0843, 0.2531, 0.5]], "relaxed_in": "r²SCAN", "starting_structure": "a calculated one from the Open Quantum Materials Database"}, "values": {"sites": {"Au1": {"isomer_shift_mm_per_s": null, "quadrupole_splitting_mm_per_s": -2.27, "Vzz_1e21_V_per_m2": -20.9, "asymmetry": 0.36, "Vzz_axis": "at 35° to its shortest bond (to V)"}, "Au2": {"isomer_shift_mm_per_s": null, "quadrupole_splitting_mm_per_s": -2.28, "Vzz_1e21_V_per_m2": -21.1, "asymmetry": 0.37, "Vzz_axis": "at 35° to its shortest bond (to V)"}}}, "ground_state": {"method": "r²SCAN", "program": "dft", "energy_above_hull_meV_per_atom": 16, "magnetic_order": "none"}, "notes_on_the_results": {"notes": ["The parameters are for atoms at rest. Velocities are for the γ ray of 77.3 keV. The splitting has the sign of eQVzz, for the ground level's tabulated quadrupole moment Q of +547 mb (Stone, IAEA, INDC(NDS)-0833, 2021). A site's number counts its element's sites in the structure's order.", "At Au1 the isomer shift comes out as +3.75 mm/s.", "At Au2 the isomer shift comes out as +3.82 mm/s.", "By Löwdin's projections in the DFT code, Au1's d orbitals hold 9.59 electrons, and dxy + dx²−y² − (dxz + dyz)/2 − dz² is +0.07, with z along the axis of Vzz; Au2's d orbitals hold 9.58 electrons, and dxy + dx²−y² − (dxz + dyz)/2 − dz² is +0.07, with z along the axis of Vzz. These counts move charge from anions to cations, so they compare only between sites with like neighbours, and to about 0.03 electron. A positive imbalance makes Vzz more positive, but uneven p orbitals, which aren't counted, often outweigh it.", "The isomer shift is against a source in Pt, from the density at the nucleus by a straight line that is fitted to the measured shifts of 12 sites. It misses those by nearly a fifth of their range, so the shift isn't given as a value."]}, "run_times": {"this_property": ["r²SCAN single point with electric field gradients (24 atoms, 576 k-points): 70 s on 16 vCPUs (Intel Xeon).", "r²SCAN single point with electric field gradients on a coarser k-mesh as a check (24 atoms, 300 k-points): 7.3 min on 4 vCPUs (Intel Xeon).", "r²SCAN single point (24 atoms, 300 k-points): 61 s on 16 vCPUs (Intel Xeon).", "Together these used 64 vCPU-minutes."]}}